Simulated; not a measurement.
{"formula": "LiNiUSe3", "space_group": "P2_1/m", "property": "plasma frequency and Fermi velocity", "method": {"name": "r²SCAN", "program": "The DFT code and BoltzTraP2 26.3.1", "known_error": "In our tests on 28 metals, its plasma frequencies missed the measured ones by 13% in the median and were mostly too high, most of all in the magnets Fe and FeSn, at 1.7 and 2.6 times the measured."}, "notes": ["BoltzTraP2 interpolated the bands from 592 irreducible k-points. The sums over the Fermi surface are at 300 K, without spin–orbit coupling. The plasma frequency is Drude's, unscreened. All electrons are taken to have one mean free path λ, which isn't calculated. Correlations that make electrons heavier are left out.", "In reality an actinide's 5f bands are much changed by spin–orbit coupling and by correlation, which are left out, so these figures are only a rough guide wherever those bands reach the Fermi level.", "These are the figures of the magnetic order that is given, and can change much with that order.", "The remaining notes are on the crystal's structure and ground state.", "A partly filled 5f shell has several states in r²SCAN, and a calculation can end in one that is up to 0.1 eV per atom above the lowest, with another gap and another ranking of the magnetic orders.", "The ground state's moments on uranium are the spins alone, without the orbital moments that spin–orbit coupling brings. The real moments on uranium, and their order, may be quite different, or they may vanish.", "r²SCAN puts the filled 5f levels of uranium too high and the empty ones too low, which can close a gap, and then makes its magnetic order unreliable.", "Without a U, r²SCAN can turn an insulating sulfide or selenide with moments into a metal, as r²SCAN did GaV₄S₈ in our tests, though most such metals had no gap in HSE06 either.", "r²SCAN can give a metal moments that are too large, or that the real one lacks, and can choose the wrong order."], "caution": "The crystal's structure or ground state is in some doubt; see the notes after the results.", "values": {"plasma_frequency_eV": 1.2, "rms_fermi_velocity_1e5_m_per_s": 1.63, "resistivity_times_mean_free_path_1e-16_ohm_m2": 62.0, "lowest_plasma_frequency_eV": 0.36, "highest_plasma_frequency_eV": 1.48, "resistivity_times_mean_free_path_along_best_axis_1e-16_ohm_m2": 36.1, "resistivity_times_mean_free_path_along_worst_axis_1e-16_ohm_m2": 427, "spin_polarisation_of_current_percent": 56}, "structure": {"cell": {"a": 7.884, "b": 3.863, "c": 8.577, "beta": 101.19}, "sites": [["Li", "2e", 0.1481, 0.25, 0.1472], ["Ni", "2e", 0.5778, 0.25, 0.5758], ["U", "2e", 0.6767, 0.25, 0.2398], ["Se", "2e", 0.0881, 0.25, 0.8343], ["Se", "2e", 0.2723, 0.25, 0.4856], ["Se", "2e", 0.5928, 0.25, 0.8608]], "relaxed_in": "r²SCAN", "starting_structure": "a calculated one from the Alexandria database"}, "ground_state": {"method": "r²SCAN", "program": "dft", "energy_above_hull_meV_per_atom": 46, "magnetic_order": "ferrimagnetic", "kind_of_order_is_decided_in_this_method": false}, "notes_on_the_results": {"notes": ["The plasma frequency is 1.48 eV along b, 1.41 along c and 0.36 normal to the bc plane, with a root mean square of 1.20.", "The resistivity times λ is 36.1 × 10⁻¹⁶ Ω m² along b, 54.6 along c and 427 normal to the bc plane, with a harmonic mean of 62.0.", "The mean plasma frequency is 1.06 eV for the majority spin and 0.56 eV for the minority spin, which add in squares. In these sums the two spins have 0.37 and 0.08 states per eV and atom, with root-mean-square velocities of 1.58 and 1.84 × 10⁵ m/s. With one relaxation time, the current's spin polarisation is 56%, in favour of the majority spin.", "The remaining notes are on the crystal's structure and ground state.", "The magnetic order is undecided, since the lowest states are too close to rank with confidence."]}, "run_times": {"this_property": ["r²SCAN single point with band energies, 5 runs (12 atoms, 396 k-points, spin-polarised): from 43 s (bands at 592 k-points) to 2.8 min (bands at 320 k-points) on 16 vCPUs, summing to 8.9 min.", "BoltzTraP2, band interpolation and Boltzmann transport, 3 runs (12 atoms, 11 bands): from 3 s (88 irreducible k-points) to 6 s (231 irreducible k-points) on 4 vCPUs, summing to 14 s.", "Together these used 2.4 vCPU-hours."]}}